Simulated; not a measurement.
{"formula": "Y3GeN2", "space_group": "P6_3/mmc", "property": "plasma frequency and Fermi velocity", "method": {"name": "r²SCAN", "program": "The DFT code and BoltzTraP2 26.3.1", "known_error": "In our tests on 28 metals, its plasma frequencies missed the measured ones by 13% in the median and were mostly too high, most of all in the magnets Fe and FeSn, at 1.7 and 2.6 times the measured."}, "notes": ["BoltzTraP2 interpolated the bands from 3458 irreducible k-points. The sums over the Fermi surface are at 300 K, without spin–orbit coupling. The plasma frequency is Drude's, unscreened. All electrons are taken to have one mean free path λ, which isn't calculated. Correlations that make electrons heavier are left out."], "structure": {"cell": {"a": 3.501, "c": 19.948}, "sites": [["Y", "2a", 0, 0, 0], ["Y", "4f", "1/3", "2/3", 0.1367], ["Ge", "2b", 0, 0, 0.25], ["N", "4f", "1/3", "2/3", 0.5726]], "relaxed_in": "r²SCAN", "starting_structure": "a calculated one from the Open Quantum Materials Database"}, "values": {"plasma_frequency_eV": 3.41, "rms_fermi_velocity_1e5_m_per_s": 6.7, "resistivity_times_mean_free_path_1e-16_ohm_m2": 29.7, "lowest_plasma_frequency_eV": 1.31, "highest_plasma_frequency_eV": 4.07, "resistivity_times_mean_free_path_along_best_axis_1e-16_ohm_m2": 21.1, "resistivity_times_mean_free_path_along_worst_axis_1e-16_ohm_m2": 158}, "ground_state": {"method": "r²SCAN", "program": "dft", "energy_above_hull_meV_per_atom": 106, "magnetic_order": "none"}, "notes_on_the_results": {"notes": ["The plasma frequency is 4.07 eV in the ab plane and 1.31 along c, with a root mean square of 3.41. On their own k-mesh, these sums have 0.17 states per eV and atom at the Fermi level.", "The resistivity times λ is 21.1 × 10⁻¹⁶ Ω m² in the ab plane and 158 along c, with a harmonic mean of 29.7."]}, "run_times": {"this_property": ["r²SCAN single point with band energies (12 atoms, 242 k-points, bands at 42 k-points): 17 s on 4 vCPUs (AMD EPYC).", "r²SCAN single point with band energies, 11 runs (12 atoms, 242 k-points): from 11 s (bands at 120 k-points) to 46 s (bands at 1,729 k-points) on 16 vCPUs (AMD EPYC), summing to 4.0 min.", "BoltzTraP2, band interpolation and Boltzmann transport, 5 runs (12 atoms): from 5 s (5 bands, 42 irreducible k-points) to 19 s (6 bands, 1,512 irreducible k-points) on 4 vCPUs (Intel Xeon), summing to 42 s.", "BoltzTraP2, band interpolation and Boltzmann transport (12 atoms, 6 bands, 3,458 irreducible k-points): 78 s on 32 vCPUs (AMD EPYC).", "Together these used 1.8 vCPU-hours."]}}